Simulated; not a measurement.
{"formula": "MgCo4Ge6", "space_group": "I-42m", "property": "phonon-limited electrical resistivity", "method": {"name": "An attempt at harmonic phonons and their coupling to the electrons by linear response in r²SCAN, without spin–orbit coupling", "program": "dft", "known_error": "In our tests, several metals that have been made had an imaginary phonon in PBEsol, and of the 48 that didn't, three had one in r²SCAN."}, "values": {"resistivity_300K_microohm_cm": null}, "structure": {"cell": {"a": 6.102, "c": 8.602}, "sites": [["Mg", "2a", 0, 0, 0], ["Co", "8i", 0.1807, 0.1807, 0.4211], ["Ge", "4c", 0, 0.5, 0], ["Ge", "8i", 0.1662, 0.1662, 0.7055]], "relaxed_in": "r²SCAN", "starting_structure": "a calculated one from the Materials Project"}, "ground_state": {"method": "r²SCAN", "program": "dft", "energy_above_hull_meV_per_atom": 0, "magnetic_order": "none"}, "notes_on_the_results": {"notes": ["No value is given. In r²SCAN it has an imaginary harmonic phonon, of 5.7i meV at q = (0, 0, 1) in the reciprocal axes of the cell that is given. The crystal may distort, or be held by its atoms' own motion, or the functional may be wrong. In that phonon, Co has 52% of the atoms' mean square displacement and Ge 45%. That displacement is 95% in the plane of a and b. Of the mean square motion between Co and its nearest neighbours (Ge), 5% is along the bonds and the rest across them."]}, "run_times": {"this_property": ["r²SCAN single point, 2 runs (11 atoms): 14 s (75 k-points) and 37 s (8×8×8 k-mesh) on 4 vCPUs (Intel Xeon).", "r²SCAN relaxation (11 atoms, 6×6×6 k-mesh, 2 steps): 33 s on 4 vCPUs (Intel Xeon).", "r²SCAN DFPT electron–phonon coupling with its ground state, Boltzmann resistivity and Eliashberg equations, stopped early after an imaginary phonon (11 atoms, 6×6×6 k-mesh, 2×2×2 q-mesh): 3.0 min on 60 vCPUs (Intel Xeon).", "Together these used 3.1 vCPU-hours."]}}